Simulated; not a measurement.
{"formula": "Cs2PuO2(OH)2", "space_group": "P-1", "property": "relaxed structure and formation energy", "method": {"name": "r²SCAN", "program": "dft", "known_error": "On compounds of Pa to Cm in our tests, with or without rVV10, it missed over 50 measured formation enthalpies by 0.07 to 0.08 eV per atom and 147 volumes by 2.2% on average."}, "notes": ["A learned potential took the relaxation's first steps, and DFT finished it. No distortion of lower symmetry was looked for, except any that an order of spins or orbitals brings, so the crystal may be unstable against one.", "The values with spin–orbit coupling rest on a further run, with no atom moved and the spins started along c. All the others leave it out. With Pa to Cm we haven't tested the coupling's effect on the formation energy against measurement, and it can differ much between functionals and between programs.", "The hull is built from a list of measured and predicted phases of these elements, in the same method. Most of those were relaxed by a learned potential and then loosely by DFT, which in a few left the potential's cell as it was.", "In our tests the cohesive energies of Th to Cm missed by up to 1 eV per atom.", "The density takes Pu's mass number as 244.", "The formation energy leaves out zero-point energy, which matters with so much hydrogen.", "A label such as O1 counts that element's sites, in the structure's order.", "The formation energy is relative to bcc Cs, distorted δ-Pu (not its usual form, antiferromagnetic in r²SCAN, unlike the real metal), O₂ molecules and H₂ molecules.", "Our list of phases has no other structure of this formula, so none was compared.", "A partly filled 5f shell has several states in r²SCAN, and a calculation can end in one that is up to 0.1 eV per atom above the lowest, with another gap and another ranking of the magnetic orders. An order of the 5f electrons can distort a crystal far more here than it really does: in our tests it strained a cubic one by 3.5%.", "The moments on plutonium are the spins alone, without the orbital moment, which opposes the spin and is usually as large or larger. The real moments on plutonium, and their order, may be quite different, or they may vanish.", "Plutonium has no stable isotope, so this crystal is radioactive.", "r²SCAN can choose the wrong magnetic order, or give one to a crystal that really has none."], "caution": "Some of these results are doubtful; see the notes after them.", "structure": {"cell": {"a": 3.501, "b": 6.515, "c": 7.884, "alpha": 111.66, "beta": 102.77, "gamma": 95.34}, "sites": [["Cs", "2i", 0.2051, 0.6324, 0.2866], ["Pu", "1a", 0, 0, 0], ["O", "2i", 0.1372, 0.1546, 0.3345], ["O", "2i", 0.4818, 0.7865, 0.9947], ["H", "2i", 0.1367, 0.8731, 0.6627]], "relaxed_in": "r²SCAN", "before_relaxation": {"source": "a calculated one from the Alexandria database", "space_group": "C2/m", "cell": {"a": 14.757, "b": 6.523, "c": 3.509, "beta": 102.72}, "sites": [["Cs", "4i", 0.3565, 0, 0.9724], ["Pu", "2a", 0, 0, 0], ["O", "4h", 0, 0.2078, 0.5], ["O", "4i", 0.165, 0, 0.1911], ["H", "4i", 0.1676, 0, 0.4718]]}}, "values": {"formation_energy_eV_per_atom": -2.037, "energy_above_hull_meV_per_atom": 93, "cohesive_energy_eV_per_atom": 4.33, "band_gap_eV": 1.0, "gap_is_direct": false, "least_direct_gap_eV": 1.15, "density_g_per_cm3": 5.98, "volume_Å3_per_atom": 17.77, "magnetic_order": "ferromagnetic", "kind_of_order_is_decided_in_this_method": false, "net_moment_μB_per_formula_unit": 4.0, "formation_energy_with_spin_orbit_eV_per_atom": -2.05, "band_gap_with_spin_orbit_eV": 0.91, "dimensions_of_bonding": 3, "is_polar": false, "nearest_neighbours_Å": {"O–H": 0.97, "Pu–O": 2.16, "Cs–O": 3.08}, "neighbours": {"Cs": "8 O at 3.08 to 3.51 Å and 2 Cs at 3.50 Å", "Pu": "6 O (2 at 2.16, 2 at 2.28 and 2 at 2.36 Å) [PuO₆ octahedron, angles 76 to 104°]", "O1": "1 H at 0.97 Å, 1 Pu at 2.36 Å and 4 Cs at 3.08 to 3.33 Å", "O2": "2 Pu at 2.16 and 2.28 Å (104° apart) and 4 Cs at 3.12 to 3.51 Å", "H": "1 O at 0.97 Å, facing 1 O at 2.56 Å (O–H···O 164°)"}, "shortest_distances_of_other_pairs_Å": {"Pu–Pu": 3.5, "Cs–Pu": 3.8}, "lowest_mixture_of_other_formulas": [{"formula": "CsOH", "space_group": "Cmc2_1", "share_of_atoms": 0.667, "formation_energy_eV_per_atom": -1.405, "structure_is_from": "the Materials Project"}, {"formula": "PuO2", "space_group": "Fm-3m", "share_of_atoms": 0.333, "formation_energy_eV_per_atom": -3.581, "structure_is_from": "the Materials Project"}], "energy_above_that_mixture_meV_per_atom": 93}, "notes_on_the_results": {"notes": ["The crystal's relaxation began in space group C2/m with 9 atoms in the primitive cell, and didn't keep that symmetry.", "Through its 6 O, Pu shares edges with 2 Pu. That count leaves out Cs.", "The magnetic order is undecided, since the lowest states are too close to rank with confidence.", "The band gap is indirect, from the zone-boundary point k = (0, 0.5, −0.5) to a point near k = (−0.31, 0.14, 0.23). Both edges of the gap belong to the majority spin. The least direct gap within one spin lies at the zone-boundary point k = (0.5, −0.5, 0). r²SCAN puts the filled 5f levels of plutonium too high and the empty ones too low, so the real gap may be much wider than r²SCAN's, as it was by 1.5 to 2 eV in our tests of three dioxides. Here k is in the reciprocal axes of the conventional cell."]}, "run_times": {"relaxation_and_ground_state": ["The learned potential PET-OMat, first guess at the structure, which DFT may not use (9 atoms): 7 s on 4 vCPUs (Intel Xeon).", "r²SCAN single point, 3 runs (9 atoms, spin-polarised): from 42 s (192 k-points, light settings) to 57 s (60 k-points) on 4 vCPUs (Intel Xeon), summing to 2.4 min.", "r²SCAN single point, 14 runs (spin-polarised): from 16 s (9 atoms, 240 k-points, light settings) to 9.3 min (36 atoms, 60 k-points, light settings) on 16 vCPUs (Intel Xeon), summing to 24 min.", "r²SCAN relaxation, 2 runs (spin-polarised): 86 s (9 atoms, 120 k-points, 13 steps) and 4.1 min (18 atoms, 36 k-points, 21 steps) on 16 vCPUs (Intel Xeon).", "r²SCAN single point with band energies, 2 runs (9 atoms, 300 k-points, spin-polarised): 35 s (bands at 44 k-points) and 69 s (bands at 217 k-points) on 16 vCPUs (Intel Xeon).", "r²SCAN single point with band energies (9 atoms, 48 k-points, bands at 22 k-points, spin-polarised): 61 s on 4 vCPUs (Intel Xeon).", "r²SCAN+SOC single point with band energies (9 atoms, 48 k-points, bands at 22 k-points): 60 s on 16 vCPUs (Intel Xeon).", "Together these used 8.8 vCPU-hours."]}}